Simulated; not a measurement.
{"formula": "Cd(SH)2", "space_group": "P-1", "property": "orbital make-up of the electronic states", "method": {"name": "r²SCAN+rVV10, with Löwdin's projections of the states", "program": "our DFT code", "known_error": "In our tests on 61 crystals, our DFT code and VASP agreed within 0.05 eV on a centre and 1 point on a share nine times in ten, but another choice of orbitals often changes a share by 10 to 60% of itself, and typically moves a centre by 0.1 eV, or by 0.3 for an early metal's d and 0.7 for a metal's p."}, "notes": ["Our DFT code projects the states on free atoms' orbitals, made orthogonal by Löwdin's method, and our own script averages over energy, so counts and shares are approximate.", "A shell's centre is the mean energy of the middle 80% of its filled states, over all its element's atoms, and its marks are the means around their 10% and 90% points. Its count includes its share of the bonds, so a formally empty shell has one too.", "In our tests against measurement (in arXiv:1505.05245 and arXiv:2007.11150), r²SCAN put the d states of Zn and Cd 1.6 to 3.2 eV too high.", "Energies are from the valence-band top, and states are counted down to −12 eV, or −17 for Cd 4d and S 3p. A shell may have gaps between its marks, so its centre is a mean and needn't be a level. Weight in a distant band can pull a mark far out, and the centre too.", "The shares of the highest filled and the lowest empty state are means over any states that are degenerate with them. Those within 0.3 eV can differ, since a flatter band nearby can outweigh that state.", "The remaining notes are on the crystal's structure and ground state.", "The gap in r²SCAN+rVV10 is typically 20 to 30% too narrow, by our tests."], "caution": "Some of these results are doubtful; see the notes after them.", "structure": {"cell": {"a": 4.063, "b": 6.54, "c": 7.158, "alpha": 92.75, "beta": 92.88, "gamma": 104.63}, "sites": [["Cd", "2i", 0.0552, 0.1307, 0.2223], ["H", "2i", 0.1908, 0.703, 0.1426], ["H", "2i", 0.3049, 0.5551, 0.652], ["S", "2i", 0.1214, 0.2642, 0.8874], ["S", "2i", 0.3786, 0.7517, 0.5875]], "relaxed_in": "r²SCAN+rVV10", "starting_structure": "a calculated one from the Alexandria database"}, "values": {"filled_shells": {"Cd 4d": {"electrons_per_atom": 10.0, "centre_eV": -7.43, "lower_mark_eV": -7.6, "upper_mark_eV": -6.9}, "H 1s": {"electrons_per_atom": 0.5, "centre_eV": -4.62, "lower_mark_eV": -6.4, "upper_mark_eV": -3.6}, "S 3p": {"electrons_per_atom": 4.8, "centre_eV": -2.27, "lower_mark_eV": -5.2, "upper_mark_eV": -0.6}}, "shares_within_0.3_eV_of_the_valence_band_top_percent": {"S 3p": 94, "Cd 4d": 4, "the rest": 2}, "shares_within_0.3_eV_of_the_conduction_band_bottom_percent": {"S 3p": 18, "H 1s": 9, "the rest": 73}, "shares_of_the_highest_filled_state_percent": {"S 3p": 95, "Cd 4d": 4, "the rest": 1}, "shares_of_the_lowest_empty_state_percent": {"S 3p": 15, "H 1s": 9, "the rest": 76}}, "ground_state": {"method": "r²SCAN+rVV10", "program": "our DFT code", "energy_above_hull_meV_per_atom": 28, "magnetic_order": "none"}, "notes_on_the_results": {"notes": ["The rest of the states lies in shells that aren't named, such as most elements' outer s, or in no orbital, as between the atoms. At the conduction-band bottom it is so large that the named shells are a poor description. Most metals' empty p shells aren't projected on, so their neighbours' counts and shares take in part of that weight."]}, "run_times": {"this_property": ["Our DFT code, r²SCAN+rVV10 single point with density of states (10 atoms, 112 k-points, 1,008-point k-mesh for the density of states): 20 s on 16 vCPUs (Intel Xeon)."]}}